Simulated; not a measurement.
{"formula": "RbNa4I5", "space_group": "C2/m", "property": "Bader charges", "method": {"name": "r²SCAN+rVV10, with Bader's analysis of the density", "program": "our DFT code", "known_error": "In our tests on over 100 crystals, our DFT code's and VASP's mean charges of an element differed by 0.01 e in the median, and by about 0.3 e at most, in perchlorates, where our DFT code's match a calculation with all the electrons."}, "notes": ["A Bader charge is not an oxidation state: in a salt it's usually smaller, and in an alloy it also counts how the atoms share the space.", "Our own script averages the atoms' charges, and gives any maximum of the density on a bond between two like atoms of a non-metal or metalloid to those atoms.", "The values leave out spin–orbit coupling.", "The remaining notes are on the crystal's structure and ground state.", "The gap of a halide in r²SCAN+rVV10 is typically 25 to 35% too narrow, by our tests.", "With spin–orbit coupling a gap in r²SCAN+rVV10 is usually too narrow, so it needn't be nearer the real one than the gap without."], "values": {"mean_charges_e": {"Rb": 0.8, "Na": 0.87, "I": -0.86}, "mean_basin_volumes_Å3": {"Rb": 28.1, "Na": 10.6, "I": 57.5}}, "structure": {"cell": {"a": 15.452, "b": 4.623, "c": 11.526, "beta": 119.58}, "sites": [["Rb", "2a", 0, 0, 0], ["Na", "4i", 0.2024, 0, 0.7887], ["Na", "4i", 0.4059, 0, 0.6009], ["I", "2c", 0, 0, 0.5], ["I", "4i", 0.2074, 0, 0.3191], ["I", "4i", 0.3874, 0, 0.1154]], "relaxed_in": "r²SCAN+rVV10", "starting_structure": "a calculated one from the Alexandria database"}, "ground_state": {"method": "r²SCAN+rVV10", "program": "our DFT code", "energy_above_hull_meV_per_atom": 20, "magnetic_order": "none"}, "run_times": {"this_property": ["Our DFT code, r²SCAN+rVV10 single point with Bader charges (10 atoms, 108 k-points): 9 s on 16 vCPUs (Intel Xeon)."]}}